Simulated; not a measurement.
{"film": "amorphous InGaZnO₄ (cooled at 3 K/ps)", "defect": "one F in place of an O", "series": "F atoms in place of O in amorphous InGaZnO₄ (cooled at 3 K/ps), from site to site", "method": "Plane-wave PAW DFT in our DFT code, at the one k-point (¼, ¼, ¼) and at the film's own fixed lattice. r²SCAN found the structures, with the middle of a smooth cutoff at 330 eV in the searches and then at 540 eV. HSE06, DD-PBE0 and HISS are single points at those structures, at 510 eV. DD-PBE0 has 1/ε∞ = 0.275 of exact exchange, by the film's calculated ε∞, and HISS is a double range-separated hybrid. An even number of electrons was relaxed without spin, and then tested for a lower magnetic state in r²SCAN, but not in the hybrids. \"HSE06, relaxed\" is no single point, but has each structure converged again in HSE06. At each charge DFT relaxed starting structures about the site. Where a first round of those gave a form of the wanted sort, with an even number of electrons, a learned potential proposed more. The lowest form of that sort was taken, which needn't be the lowest in the cell. Where hops were searched, it then settled, step by step, into any lower minimum that it reaches with its charge kept, either over less than 0.2 eV or, if that minimum is no hop away, by a way no higher than its lowest hop. The film wasn't annealed about it. At +1 it's the ion F⁻ at the chosen O's site, or within 2.5 Å of it. At −1, r²SCAN searched for a form that traps two further electrons on metals, of which one lies within 4.2 Å of that site or of the ion. Where there is none, or the level (+1/−1) lies over the conduction edge, it's a shallow donor as far as this search shows, and any such trap is at most metastable. Its starts had the ion at or beside its site, so that form and level are for an ion that has had no time to diffuse away. Parting into a neutral vacancy and a distant ion is often lower, and is estimated apart, where both were calculated. That adds the vacancy's formation energy to that of the added ion that is its cell's lowest in r²SCAN, with no interaction or barrier. Charge 0 wasn't searched, since all three traps of one electron that we tested gave it to the band in a larger cell. A formation energy has the Fermi level at the same method's conduction edge, counts F from ½F₂ and O from ½O₂ at rest, and has Kumagai and Oba's correction for a charge's images. A level (q/q′) is the Fermi level at which those charges' lowest forms tie. Unless they say otherwise, levels are counted from the same method's conduction edge in the perfect cell, with its atoms at rest, so a positive one is in the band. The valence edge is that cell's highest filled level, and a level under it means that the holes would rather be in the band. Two charges' forms may lie at different places, and what is calculated from both then includes the energy of that move. The edges are from a 2×2×2 mesh through Γ. Electrons that spread over more than a quarter of the atoms are the band's, and give no value. Atoms' charges and spins, lengths and harmonic wavenumbers are r²SCAN's, the last with all but the defect's own atoms held. A free energy adds the ideal gases, those atoms' modes and an O₂'s spin states, less the chosen O's three modes for each O of the film that those atoms include or replace, and no other change in the film's vibrations or edges. To see whether the glass itself had relaxed, each of r²SCAN's forms was undone and relaxed, which can miss a gain. A form one hop away wasn't, and may include one. It's the end of a hop that was recorded, and others may end lower. In, Ga and Zn count as bonded to O, F or N within 2.65, 2.35 and 2.5 Å, and to Cl within 0.35 more. Two anions are bonded within 2.1 Å, or 2.3 with Cl. A metal's count of O leaves out an added O₂. Its bond to O is broken or made if it passes that length by 0.15 Å on both sides. Coordinates are in Å from the middle of the defect's anions, or from the O that has most of a lone hole, as are a form's distances to the chosen site and to other forms. The film's change leaves out any atom that is added or taken out, with its bonds.", "film's_making": "The film is modelled by 8 cubic, periodic and stoichiometric cells of 168 atoms, with no surface and no hydrogen of their own. A learned potential cooled each from a melt, at 3 K/ps from 1,900 to 700 K, at no pressure. r²SCAN relaxed the cells to zero pressure, though a cube keeps a shear stress of about 1 GPa, and aged them: it put a vacancy (neutral, and +2) or a proton at each O, or a hydride beside each metal atom, relaxed, undid that and relaxed again, and kept any form that was over 0.04 eV lower with no O–O or metal–metal bond. A wider search can still find lower ones. A sputtered or ALD film isn't made so, and its structure may differ.", "known_errors": "At 30 sites of ten such defects in three compositions, r²SCAN's search was repeated with up to twice the starts and other random shakes. Of their 55 forms, 51 kept their energy within 0.05 eV. The other four differed by 0.3 to 0.5 eV (20 to 35% of r²SCAN's mean gap), two each way, so a search can miss a lower form. The two that fell were among the five traps beside F or Cl, so the level (+1/−1) may well be too high, there by 0.15 eV. In cells four times as large, relaxed again in r²SCAN at the lower cutoff and with no new search, 55 formation energies moved by 0.13 eV, and 39 levels by 0.12 (root mean squares; both about 9% of that gap). Those of charged added O, of two holes and of two trapped electrons moved by up to 0.5. At the same structures, 16 r²SCAN levels differed in VASP by 0.04 eV, and 47 formation energies by 0.08 (root mean squares; 3 and 6% of that gap). From each method's conduction edge, 27 two-electron levels of added O, and of N, F or Cl in an O's place, lay on average 0.60 eV higher in r²SCAN than in the RPA with G₀W₀'s edge, and 0.42 higher in HSE06 (20 and 14% of G₀W₀'s gap). DD-PBE0's and HISS's differed from the RPA's by 2 and 4% of it (root mean squares).", "lab_check": "No energy or level of this defect in an amorphous film was compared with a measurement, so those and their trends with composition are unchecked. In crystals, the enthalpies of making ZnF₂ and GaF₃ from their metals' oxides and F₂, with O₂ given off, were compared with measured ones, at 298 K and with r²SCAN's harmonic modes. HSE06's were 2.5% off (0.05 eV for each F; a root mean square), within our bar of 0.2 eV, r²SCAN's and DD-PBE0's 3%, and HISS's 6%. In crystalline In₂O₃ and ZnO, r²SCAN's search found no form that traps further electrons. That agrees with measured films of In₂O₃ and (Mg,Zn)O, in which F is a shallow donor, though most of their F gives no carrier. HSE06's gap of amorphous InGaZnO₄ is 21% under measured ones, and DD-PBE0's and HISS's are 8 to 9% over.", "cell": {"atoms": "In24 Ga24 Zn24 O96", "side_Å": 12.8, "film's_density_g/cm³": 5.88}, "site": "cell 8, site 93 (In2GaZn), an O that was chosen at random, apart from its cell's others", "that_O_in_the_perfect_film": {"its_metals_(and_how_many_O_each_has)": "Ga at 1.85 Å (4 O), Zn at 1.96 Å (4 O), In at 2.16 Å (5 O), In at 2.38 Å (6 O)", "Bader_charge_e": -1.3, "electron's_potential_energy_over_the_mean_at_O_eV": -0.63, "atoms_within_3.5_Å_of_it_xyz": "O 0.00 0.00 0.00; Ga 1.29 -0.64 1.16; Zn -0.11 1.96 0.12; In -1.94 -0.60 0.74; In -0.04 -1.10 -2.11; O -1.83 -1.55 -1.12; O 2.03 -0.40 -2.14; O 2.28 -1.97 0.40; O -1.66 0.92 2.39; O 2.76 0.54 1.22; O 0.77 -1.14 2.80; O 0.89 2.53 1.69; O 1.50 2.71 -0.82; O -0.17 1.41 -2.89; Zn 1.73 1.48 -2.33; O -1.61 2.79 -0.64"}, "cell's_gap_eV": {"r²SCAN": 1.43, "HSE06": 2.55, "DD-PBE0": 3.5, "HISS": 3.5, "HSE06, relaxed": 2.6}, "calculated_static_permittivity_in_the_correction": 12.8, "charges": [{"charge": "+1", "starting_structures": "25", "it_is": "a fluoride ion", "its_anions": [{"atom": "F", "its_metals_(and_how_many_O_each_has)": "Ga at 1.93 Å (3 O), Zn at 2.08 Å (3 O), In at 2.43 Å (5 O), In at 2.54 Å (5 O)", "Bader_charge_e": -0.81}], "from_the_chosen_site_Å": 0.32, "film's_change": {"furthest_move": "O by 0.89 Å", "move_over_0.5_Å": "1 O", "bonds_made": "1 In–O"}, "atoms_within_3.5_Å_xyz": "F 0.00 0.00 0.00; Ga 1.21 -0.83 1.25; Zn -0.29 2.04 0.30; In -2.00 -0.87 1.06; In -0.22 -1.39 -2.12; O -1.80 -1.77 -0.83; O -0.06 -1.32 2.37; O 1.84 -0.67 -2.01; O 1.37 2.48 -0.69; Zn 1.55 1.23 -2.19; O 2.62 0.33 1.38; O -0.33 1.10 -2.77; O 0.74 2.30 1.85; O 2.13 -2.19 0.55; O -1.81 2.57 -0.55; O -1.84 0.74 2.56; Ga 2.60 2.11 0.75", "its_own_atoms'_wavenumbers_cm⁻¹": [394, 303, 232], "formation_energy_eV": {"r²SCAN": -0.25, "HSE06": -0.04, "DD-PBE0": 0.35, "HISS": 0.33, "HSE06, relaxed": 0.0}, "of_which_the_images'_correction_in_r²SCAN_eV": 0.12, "to_add_for_a_free_energy_eV": {"against": "1 bar of F₂ and 0.2 bar of O₂", "100 °C": -0.06, "250 °C": -0.09, "400 °C": -0.12}}, {"charge": "−1", "starting_structures": "36, of which 36 shared their charge with a band, or had no bond to hold it", "no_form": "r²SCAN found none here, and the hybrids weren't tried."}], "levels_from_the_conduction_edge_eV": "None was found: in r²SCAN no form kept further electrons at the defect, so there it's probably a shallow donor.", "formation_energy_of_this_site's_bare_vacancy,_before_any_settling_elsewhere,_by_charge_eV": {"+2": {"r²SCAN": 5.08, "HSE06": 5.26, "DD-PBE0": 6.09, "HISS": 6.3, "HSE06, relaxed": 5.33}, "0": {"r²SCAN": 3.83, "HSE06": 3.62, "DD-PBE0": 3.68, "HISS": 4.05, "HSE06, relaxed": 3.62}}, "energy_of_filling_it_from_½F₂,_with_electrons_at_the_conduction_edge_eV": {"from charge 0 to +1": {"r²SCAN": -4.08, "HSE06": -3.66, "DD-PBE0": -3.34, "HISS": -3.72, "HSE06, relaxed": -3.63}, "from charge +2 to +1": {"r²SCAN": -5.33, "HSE06": -5.3, "DD-PBE0": -5.75, "HISS": -5.98, "HSE06, relaxed": -5.33}}, "if_it_parts_into_that_vacancy_and_a_distant_ion": {"added_ions_compared_in_this_cell": 2, "formation_energy_of_the_lowest_at_−1_eV": {"r²SCAN": -3.12, "HSE06": -3.13, "DD-PBE0": -3.6, "HISS": -3.92, "HSE06, relaxed": -3.15}, "its_sum_with_the_neutral_vacancy's_eV": {"r²SCAN": 0.71, "HSE06": 0.49, "DD-PBE0": 0.08, "HISS": 0.13, "HSE06, relaxed": 0.48}, "level_(+1/−1)_with_that_sum,_from_the_conduction_edge_eV": {"r²SCAN": 0.48, "HSE06": 0.27, "DD-PBE0": -0.13, "HISS": -0.1, "HSE06, relaxed": 0.24}}, "note_on_the_runs": "A run of rough relaxations has up to four, with the time of all and the steps of the longest.", "run_times": ["rough r²SCAN relaxations of a search, in our DFT code, 18 runs (168 atoms): 163 to 1,067 s each on 4 vCPUs (AMD EPYC, Intel Xeon).", "relaxations with a learned potential, and not DFT (168 atoms): 8 s on one shared H100.", "r²SCAN relaxation and single point, in our DFT code, 2 runs (168 atoms): 155 to 213 s each on 8 vCPUs (AMD EPYC).", "single points in HSE06, DD-PBE0, HISS, with the search for lower states, in our DFT code (168 atoms): 54 s on one H100.", "HSE06 relaxation and single point, in our DFT code (168 atoms): 31 s on one H100.", "r²SCAN force constants by finite differences, in our DFT code, 2 runs (168 atoms): 256 to 350 s each on 8 vCPUs (AMD EPYC, Intel Xeon).", "the molecule F₂ in each method, with its modes, in our DFT code (2 atoms): 213 s on 8 vCPUs (Intel Xeon).", "the molecule O₂ in each method, in our DFT code (2 atoms): 256 s on 8 vCPUs (AMD EPYC).", "rough r²SCAN relaxations of a search, in our DFT code (168 atoms): 69 s on 8 vCPUs (AMD EPYC).", "single points in HSE06, DD-PBE0, HISS, with the search for lower states, in our DFT code (168 atoms): 41 s on one H200.", "HSE06 relaxation and single point, in our DFT code (168 atoms): 24 s on one H200.", "single points in r²SCAN, HSE06, DD-PBE0, HISS, with the search for lower states, in our DFT code (168 atoms): 112 s on one H200.", "single points in HSE06, with the search for lower states, in our DFT code (168 atoms): 37 s on one H200."]}